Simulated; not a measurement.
{"step": "cyclo[CCH(O)CH2CH2CCHCHCH]* → CHCHCCH(O)CH2CH2CCH*", "face": "Rh(100)", "about": "Part of a network of reactions for the thermal atomic layer deposition of Rh on itself. The slab was cut from the crystal at rev-vdW-DF2's lattice (a = 3.811 Å), and is 7.6 Å thick, with its lowest 60% of atoms held. In rev-vdW-DF2 its surface energy is 14% above that of the lowest face that was tried, (111). In rev-vdW-DF2's tests of this slab with Cl, CO and an adatom, a finer k-mesh than the energies' moved an energy of adsorption by up to 0.01 eV (0.6%), a wider cell (where the site was the same) by 0.007 eV (0.4%), and more held layers by 0.02 eV (1.1%), where the percentages are of those energies' mean size.", "method": "Plane-wave PAW DFT in our DFT code. rev-vdW-DF2 made the structures and vibrations, from starts that learned potentials proposed, and r²SCAN+rVV10, optB88-vdW and RPBE are single points on those structures. optB88-vdW is close kin to rev-vdW-DF2, so their agreement shows little, and RPBE has no dispersion, so it binds large fragments too weakly. A star marks what is adsorbed. Each fragment is alone in its cell on a clean face, where a film that grows is crowded and rough. Energies are electronic, with no zero-point energy unless they say so. The slab is Rh80, with its lowest 48 atoms held, in a cell of 1.16 nm² by 25 Å, with a dipole correction. Its k-mesh is 2×2 shifted for structures and 3×3 for energies, which are extrapolated from a Gaussian smearing of 0.2 eV. Each energy had a search for lower electronic states. rev-vdW-DF2's also tested for a magnet, and the other methods have spin only where it found one. Wavenumbers are with the slab held still, so by the reduced mass the stretch of a bond to one of its atoms is too low, by up to about half where that atom is much the lighter. Reactants and products are each at their lowest found, and apart, from runs that aren't among those timed here. Atoms count as bonded within 1.22 times the sum of their covalent radii plus 0.1 Å, and hollows of different stacking aren't told apart.", "search": "The learned potential PET-MAD began 18 scans and 40 guesses with the bonds half made, and refined the lowest, which it also tried at 24 other places. Another learned potential climbed from 32 copies of the lowest tops. DFT tried 2 of the lowest paths, and a lower one may exist. Moves between sites and conformers are taken to be faster than the step. One calculator jumped between all these structures, which is the likely cause of any warning on its trajectory's energy.", "known_errors": ["Against 15 barriers of small molecules on Ru, Rh, Ir and NiAl, derived from measurements (three are those of functionals that match molecular beams, one of them RPBE), the mean absolute error was 0.41 eV (46% of the mean size) in rev-vdW-DF2, 0.50 (55%) in r²SCAN+rVV10, 0.35 (39%) in optB88-vdW and 0.16 (18%) in RPBE. On average rev-vdW-DF2 put the 7 from the gas 0.56 eV (77%) too low, the 5 splittings on the surface 0.29 eV (31%) too low and the 3 recombinations 0.28 eV (22%) too high. In rev-vdW-DF2, 29 differences between them of over 0.2 eV (0.87 on average) were 58% off, and 86% had the right sign. So rev-vdW-DF2 missed our pass mark (0.2 eV and 25%, with differences under 50% off and 85% right in sign). RPBE met it. Trends between faces are barely tested. No measured case had a halogen, a precursor or a large ligand, or was on Mo or a silicide.", "A random 162 steps were searched again on PET-MAD alone, about three times as hard and from another seed. In rev-vdW-DF2 its top was over 0.1 eV lower (about 14% of a typical barrier) in 24, and that much higher in 11. Only 10 of the lower ones were converged saddles that lead to the products, and those were at most 0.5 eV lower.", "As a test of the program alone, VASP made r²SCAN+rVV10 single points on the same structures for 1099 steps of smaller fragments without spin. Its barriers differed from our DFT code's by a mean 0.004 eV (0.6% of their mean size), and by at most 0.03."], "outcome": "The top is a saddle that was converged on DFT's forces, with a negative curvature along its mode. DFT relaxations from its two sides gave the structures before and after it. Those could stop at 0.05 eV/Å, so either may be a shelf and no true minimum.", "top_above_the_reactants_eV": {"rev-vdW-DF2": 0.79, "r²SCAN+rVV10": 0.81, "optB88-vdW": 0.81, "RPBE": 0.8, "range": "0.02 eV, 2% of their mean size (0.02 eV without RPBE)"}, "reaction_energy_eV": {"rev-vdW-DF2": -0.51, "r²SCAN+rVV10": -0.61, "optB88-vdW": -0.5, "RPBE": -0.47, "range": "0.14 eV, 27% of their mean size (0.11 eV without RPBE)", "signs": "agree"}, "rates": {"about": "By transition-state theory, at kT/h over the highest in free energy of the top and the two sides, with no tunnelling, diffusion or count of equivalent paths. Where two fragments meet, a constant is per site, and is to be multiplied by both coverages. The adsorbate's atoms vibrate harmonically on a rigid slab, with imaginary modes and those under 50 cm⁻¹ raised to that, which understates the entropy of what is loosely bound.", "°C": [200, 300, 400], "forward": {"rev-vdW-DF2_zero_point_change_to_the_top_eV": -0.07, "rev-vdW-DF2_prefactor_over_the_top_at_300_°C_per_s": "1.3e+13", "log10_rate_constant_per_s": {"rev-vdW-DF2": [5.3, 6.8, 7.8], "r²SCAN+rVV10": [5.2, 6.6, 7.6], "optB88-vdW": [5.1, 6.5, 7.6], "RPBE": [5.2, 6.6, 7.7], "range": [0.2, 0.3, 0.2], "range_without_RPBE": [0.2, 0.3, 0.2]}}, "backward": {"rev-vdW-DF2_zero_point_change_to_the_top_eV": -0.01, "rev-vdW-DF2_prefactor_over_the_top_at_300_°C_per_s": "1.2e+13", "log10_rate_constant_per_s": {"rev-vdW-DF2": [-0.7, 1.7, 3.4], "r²SCAN+rVV10": [-2.0, 0.7, 2.6], "optB88-vdW": [-0.8, 1.6, 3.3], "RPBE": [-0.4, 2.0, 3.6], "range": [1.6, 1.3, 1.0], "range_without_RPBE": [1.3, 1.0, 0.8]}}}, "in_rev-vdW-DF2": {"apart": {"cyclo[CCH(O)CH2CH2CCHCHCH]*": "O to 2 Rh; C to 2 Rh (×2); C to 1 Rh (×3)", "CHCHCCH(O)CH2CH2CCH*": "C to 2 Rh (×4); O to 2 Rh; C to 1 Rh"}, "along_the_path": {"before": {"eV_against_the_top_on_the_structures_mesh": -0.78, "parting_C7–C9_Å": 1.45, "bonded": "O to 2 Rh; C to 2 Rh (×2); C to 1 Rh (×3)"}, "top": {"eV_against_the_top_on_the_structures_mesh": 0.0, "parting_C7–C9_Å": 1.91, "bonded": "O to 2 Rh; C to 2 Rh (×3); C to 1 Rh (×2)"}, "after": {"eV_against_the_top_on_the_structures_mesh": -1.2, "parting_C7–C9_Å": 2.97, "bonded": "O to 2 Rh; C to 2 Rh (×4); C to 1 Rh"}}, "at_the_top": {"bonds_to_the_slab_Å": {"O1–Rh(s)": [2.08, 2.16], "C4–Rh(s)": [1.99, 2.04], "C5–Rh(s)": [2.5], "C7–Rh(s)": [2.03, 2.46], "C9–Rh(s)": [2.06], "C11–Rh(s)": [2.04, 2.12]}, "own_bonds_Å": {"O1–C2": 1.44, "C2–C4": 1.5, "C4–C5": 1.45, "C5–C7": 1.43, "C7–C9": 1.91, "C9–C11": 1.44, "C11–C12": 1.52, "C2–C15": 1.55, "C12–C15": 1.55}, "bader_charge_e": -0.94, "bader_charges_e": {"O1": -0.94, "C2": 0.5, "C4": -0.19, "C5": -0.08, "C7": -0.16, "C9": -0.19, "C11": -0.19, "C12": 0.04, "C15": 0.04}, "work_function_eV": {"clean": 5.37, "with_it": 4.38}, "d_band_centre_of_the_bonded_atoms_when_clean_eV": -1.69, "largest_move_of_a_slab_atom_Å": 0.14, "wavenumbers_cm-1": "558i 115 142 168 211 214 292 301 348 373 405 447 466 485 521 541 592 659 683 744 772 785 790 885 892 912 981 999 1018 1064 1082 1123 1147 1156 1198 1224 1241 1274 1290 1310 1337 1399 1410 2850 2882 2918 2936 2965 2979 2985 3032", "structure_Å": "O1 0.00 0.00 1.66; C2 -0.05 -1.23 2.40; H3 -0.94 -1.15 3.05; C4 -0.18 -2.42 1.49; C5 -0.52 -3.73 2.00; H6 -1.24 -3.79 2.82; C7 0.37 -4.83 1.81; H8 0.29 -5.68 2.50; C9 2.21 -4.33 1.73; H10 2.60 -4.91 2.58; C11 2.44 -2.92 1.59; C12 2.52 -1.91 2.74; H13 3.05 -1.02 2.37; H14 3.13 -2.33 3.55; C15 1.16 -1.46 3.35; H16 0.82 -2.24 4.06; H17 1.33 -0.54 3.94; Rh(s) 1.30 0.25 0.06; Rh(s) -1.46 0.27 0.10; Rh(s) 1.24 -2.41 0.03; Rh(s) -1.49 -2.42 0.00; Rh(s) -1.40 -5.13 0.13; Rh(s) 1.33 -5.16 0.05; Rh(s) 3.87 -2.48 0.09"}}, "run_times": ["a search for a fragment's poses with the learned potential PET-MAD (97 atoms): 737 s on 16 vCPUs (AMD EPYC).", "a search for a step's saddles with the learned potential PET-MAD (97 atoms): 889 s on 16 vCPUs (AMD EPYC).", "rev-vdW-DF2 search for a saddle and its ends in our DFT code, with the learned potential PET-MAD choosing the steps (97 atoms): 790 s on 16 vCPUs (AMD EPYC).", "rev-vdW-DF2 relaxation of a slab in our DFT code (80 atoms): 67 s on 16 vCPUs (Intel Xeon).", "rev-vdW-DF2 single point on a slab in our DFT code, with a search for lower electronic states, 3 runs (80 to 97 atoms): 36 to 524 s each on 16 vCPUs (AMD EPYC).", "r²SCAN+rVV10 single point on a slab in our DFT code, with a search for lower electronic states, 2 runs (80 to 97 atoms): 157 to 215 s each on 16 vCPUs (AMD EPYC).", "optB88-vdW single point on a slab in our DFT code, with a search for lower electronic states, 2 runs (80 to 97 atoms): 129 to 133 s each on 16 vCPUs (Intel Xeon).", "RPBE single point on a slab in our DFT code, with a search for lower electronic states, 2 runs (80 to 97 atoms): 69 to 153 s each on 16 vCPUs (AMD EPYC, Intel Xeon).", "searches for saddles and their ends with a learned potential, and not DFT (97 atoms): 6 s on one shared H100.", "rev-vdW-DF2 force constants of an adsorbate by finite differences in our DFT code, 3 runs (97 atoms): 593 to 867 s each on 16 vCPUs (AMD EPYC)."]}